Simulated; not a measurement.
{"formula": "BaCaTe2", "space_group": "C2/m", "property": "band gap under pressure", "method": {"name": "r²SCAN+rVV10, from cells of slightly less and more volume with the shape and atoms relaxed, at 0 K", "program": "dft", "known_error": "In our tests of r²SCAN on nine mostly stiff crystals without moments, the gap's dE/d ln V was on average 1.0 eV from the measured one and its dE/dP 7 meV per GPa, though a soft crystal's error per GPa can be many times that."}, "notes": ["The slopes leave out spin–orbit coupling, which can change them.", "The remaining notes are on the crystal's structure and ground state.", "The gap in r²SCAN+rVV10 is typically 20 to 30% too narrow, by our tests.", "With spin–orbit coupling a gap in r²SCAN+rVV10 is usually too narrow, so it needn't be nearer the real one than the gap without."], "caution": "The crystal's structure or ground state is in some doubt; see the notes after the results.", "values": {"gap_slope_with_pressure_meV_per_GPa": -74.2, "gap_slope_with_log_volume_eV": 2.63, "least_direct_gap_slope_with_log_volume_eV": 2.02, "hydrostatic_bulk_modulus_GPa": 35.5}, "structure": {"cell": {"a": 15.675, "b": 4.723, "c": 8.223, "beta": 100.07}, "sites": [["Ba", "4i", 0.1308, 0, 0.3733], ["Ca", "4i", 0.3792, 0, 0.1235], ["Te", "2a", 0, 0, 0], ["Te", "2d", 0, 0.5, 0.5], ["Te", "4i", 0.2417, 0, 0.7777]], "relaxed_in": "r²SCAN+rVV10", "starting_structure": "a calculated one from the Alexandria database"}, "ground_state": {"method": "r²SCAN+rVV10", "program": "dft", "energy_above_hull_meV_per_atom": 45, "band_gap_eV": 1.8, "band_gap_with_spin_orbit_eV": 1.55, "magnetic_order": "none"}, "notes_on_the_results": {"notes": ["With 2% less and more volume (steps of 0.02 in ln V), and the shape and atoms relaxed, the pressure changes by +0.74 and −0.68 GPa, which is a bulk modulus of 35.5 GPa. Each 1% of volume changes a by 0.32%, b by 0.33% and c by 0.34%, and the angles too.", "The r²SCAN+rVV10 gap changes by −54 meV when squeezed and by +51 meV when stretched, so dE/d ln V is 2.63 eV and dE/dP is −74.2 meV per GPa.", "The least direct gap changes by −42 meV when squeezed and by +39 meV when stretched, so its dE/d ln V is 2.02 eV and its dE/dP is −57.0 meV per GPa.", "The remaining notes are on the crystal's structure and ground state.", "Another structure of this formula, one from Alexandria in space group R-3m, lies 20 meV per atom below the crystal."]}, "run_times": {"this_property": ["r²SCAN+rVV10 relaxation in a fixed cell, 7 runs (8 atoms, 128 k-points): from 7 s (1 step) to 17 s (4 steps) on 16 vCPUs (Intel Xeon), summing to 81 s.", "r²SCAN+rVV10 single point with band energies, 3 runs (8 atoms, 36 k-points, bands at 51 k-points): 13 to 37 s each on 4 vCPUs, summing to 86 s.", "Together these used 27 vCPU-minutes."]}}